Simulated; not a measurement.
{"step": "CHNH2* → CHNH* + H*", "face": "CoSi₂(111)", "about": "Part of a network of reactions for the thermal atomic layer deposition of CoSi2 on itself. The slab was cut from the crystal at rev-vdW-DF2's lattice (a = 5.349 Å), and is 10.7 Å thick, with its lowest 50% of atoms held and Si outermost. In rev-vdW-DF2 it had the lowest surface energy of 18 endings of 9 low-index faces that aren't polar, each in its smallest cell, at chemical potentials midway between those of the film's equilibria with its two neighbouring solids. In rev-vdW-DF2's tests of this slab with Cl, CO and an adatom, a finer k-mesh than the energies' moved an energy of adsorption by up to 0.02 eV (1.6%), a wider cell (where the site was the same) by 0.01 eV (1.2%), and more held layers by 0.09 eV (7.5%), where the percentages are of those energies' mean size.", "method": "Plane-wave PAW DFT in our DFT code. rev-vdW-DF2 made the structures and vibrations, from starts that learned potentials proposed, and r²SCAN+rVV10, optB88-vdW and RPBE are single points on those structures. optB88-vdW is close kin to rev-vdW-DF2, so their agreement shows little, and RPBE has no dispersion, so it binds large fragments too weakly. A star marks what is adsorbed. Each fragment is alone in its cell on a clean face, where a film that grows is crowded and rough. Energies are electronic, with no zero-point energy unless they say so. The slab is Co36Si72, with its lowest 54 atoms held, in a cell of 1.12 nm² by 27.5 Å, with a dipole correction. Its k-mesh is 2×2 shifted for structures and 3×3 shifted for energies, which are extrapolated from a Gaussian smearing of 0.2 eV. Each energy had a search for lower electronic states. rev-vdW-DF2's also tested for a magnet, and the other methods have spin only where it found one. Wavenumbers are with the slab held still, so by the reduced mass the stretch of a bond to one of its atoms is too low, by up to about half where that atom is much the lighter. Reactants and products are each at their lowest found, and apart, from runs that aren't among those timed here. Atoms count as bonded within 1.22 times the sum of their covalent radii plus 0.1 Å, and hollows of different stacking aren't told apart.", "search": "The learned potential PET-MAD began 18 scans and 40 guesses with the bonds half made, and refined the lowest, which it also tried at 24 other places. Another learned potential climbed from 32 copies of the lowest tops. DFT tried 2 of the lowest paths, and a lower one may exist. Moves between sites and conformers are taken to be faster than the step. One calculator jumped between all these structures, which is the likely cause of any warning on its trajectory's energy.", "known_errors": ["Against 15 barriers of small molecules on Ru, Rh, Ir and NiAl, derived from measurements (three are those of functionals that match molecular beams, one of them RPBE), the mean absolute error was 0.41 eV (46% of the mean size) in rev-vdW-DF2, 0.50 (55%) in r²SCAN+rVV10, 0.35 (39%) in optB88-vdW and 0.16 (18%) in RPBE. On average rev-vdW-DF2 put the 7 from the gas 0.56 eV (77%) too low, the 5 splittings on the surface 0.29 eV (31%) too low and the 3 recombinations 0.28 eV (22%) too high. In rev-vdW-DF2, 29 differences between them of over 0.2 eV (0.87 on average) were 58% off, and 86% had the right sign. So rev-vdW-DF2 missed our pass mark (0.2 eV and 25%, with differences under 50% off and 85% right in sign). RPBE met it. Trends between faces are barely tested. No measured case had a halogen, a precursor or a large ligand, or was on Mo or a silicide.", "A random 162 steps were searched again on PET-MAD alone, about three times as hard and from another seed. In rev-vdW-DF2 its top was over 0.1 eV lower (about 14% of a typical barrier) in 24, and that much higher in 11. Only 10 of the lower ones were converged saddles that lead to the products, and those were at most 0.5 eV lower.", "As a test of the program alone, VASP made r²SCAN+rVV10 single points on the same structures for 1099 steps of smaller fragments without spin. Its barriers differed from our DFT code's by a mean 0.004 eV (0.6% of their mean size), and by at most 0.03."], "outcome": "The top is a saddle that was converged on DFT's forces, with a negative curvature along its mode. DFT relaxations from its two sides gave the structures before and after it. Those could stop at 0.05 eV/Å, so either may be a shelf and no true minimum.", "top_above_the_reactants_eV": {"rev-vdW-DF2": 0.98, "r²SCAN+rVV10": 1.04, "optB88-vdW": 0.95, "RPBE": 0.85, "range": "0.19 eV, 20% of their mean size (0.09 eV without RPBE)"}, "reaction_energy_eV": {"rev-vdW-DF2": -0.33, "r²SCAN+rVV10": -0.53, "optB88-vdW": -0.3, "RPBE": -0.25, "range": "0.28 eV, 79% of their mean size (0.23 eV without RPBE)", "signs": "agree"}, "rates": {"about": "By transition-state theory, at kT/h over the highest in free energy of the top and the two sides, with no tunnelling, diffusion or count of equivalent paths. Where two fragments meet, a constant is per site, and is to be multiplied by both coverages. The adsorbate's atoms vibrate harmonically on a rigid slab, with imaginary modes and those under 50 cm⁻¹ raised to that, which understates the entropy of what is loosely bound.", "°C": [200, 300, 400], "forward": {"rev-vdW-DF2_zero_point_change_to_the_top_eV": -0.24, "rev-vdW-DF2_prefactor_over_the_top_at_300_°C_per_s": "6.8e+13", "log10_rate_constant_per_s": {"rev-vdW-DF2": [5.9, 7.4, 8.4], "r²SCAN+rVV10": [5.2, 6.8, 7.9], "optB88-vdW": [6.1, 7.6, 8.6], "RPBE": [7.2, 8.5, 9.4], "range": [2.0, 1.7, 1.5], "range_without_RPBE": [0.9, 0.8, 0.7]}}, "backward": {"rev-vdW-DF2_zero_point_change_to_the_top_eV": -0.11, "rev-vdW-DF2_prefactor_over_the_top_at_300_°C_per_s": "1.2e+14", "log10_rate_constant_per_s": {"rev-vdW-DF2": [1.2, 3.6, 5.2], "r²SCAN+rVV10": [-1.6, 1.2, 3.2], "optB88-vdW": [1.8, 4.0, 5.6], "RPBE": [3.4, 5.4, 6.8], "range": [5.0, 4.2, 3.6], "range_without_RPBE": [3.4, 2.8, 2.4]}}}, "in_rev-vdW-DF2": {"apart": {"CHNH2*": "C to 1 Co and 1 Si; N to 1 Si", "CHNH*": "C to 1 Co and 1 Si; N to 1 Co and 1 Si", "H*": "H to 1 Co and 1 Si"}, "along_the_path": {"before": {"eV_against_the_top_on_the_structures_mesh": -0.92, "parting_N3–H4_Å": 1.02, "bonded": "C to 1 Si"}, "top": {"eV_against_the_top_on_the_structures_mesh": 0.0, "parting_N3–H4_Å": 1.54, "bonded": "C to 1 Si; H to 1 Co"}, "after": {"eV_against_the_top_on_the_structures_mesh": -0.24, "parting_N3–H4_Å": 2.58, "bonded": "C to 1 Si; H to 1 Co and 1 Si"}}, "at_the_top": {"bonds_to_the_slab_Å": {"C1–Si(s)": [1.9], "H4–Co(s)": [1.75]}, "own_bonds_Å": {"C1–H2": 1.1, "C1–N3": 1.28, "N3–H5": 1.03}, "bader_charge_e": -0.54, "bader_charges_e": {"C1": 0.05, "H2": 0.06, "N3": -1.1, "H4": 0.09, "H5": 0.36}, "work_function_eV": {"clean": 5.15, "with_it": 4.46}, "d_band_centre_of_the_bonded_atoms_when_clean_eV": -1.26, "largest_move_of_a_slab_atom_Å": 0.06, "wavenumbers_cm-1": "989i 44 149 220 403 540 586 604 953 979 1059 1283 1518 2981 3305", "structure_Å": "C1 0.00 0.00 1.89; H2 -0.77 -0.45 2.53; N3 0.96 0.72 2.35; H4 1.72 1.15 1.08; H5 0.99 0.89 3.36; Si(s) 0.01 -0.18 0.00; Co(s) 1.94 0.95 -0.64"}}, "run_times": ["a search for a fragment's poses with the learned potential PET-MAD (113 atoms): 202 s on 16 vCPUs (Intel Xeon).", "a search for a step's saddles with the learned potential PET-MAD (113 atoms): 1,320 s on 16 vCPUs (AMD EPYC).", "rev-vdW-DF2 search for a saddle and its ends in our DFT code, with the learned potential PET-MAD choosing the steps (113 atoms): 768 s on 16 vCPUs (AMD EPYC).", "rev-vdW-DF2 relaxation of a slab in our DFT code (108 atoms): 32 s on 16 vCPUs (AMD EPYC).", "rev-vdW-DF2 single point on a slab in our DFT code, with a search for lower electronic states, 3 runs (108 to 113 atoms): 19 to 438 s each on 16 vCPUs (AMD EPYC).", "r²SCAN+rVV10 single point on a slab in our DFT code, with a search for lower electronic states, 2 runs (108 to 113 atoms): 115 to 197 s each on 16 vCPUs (AMD EPYC).", "optB88-vdW single point on a slab in our DFT code, with a search for lower electronic states, 2 runs (108 to 113 atoms): 45 to 79 s each on 16 vCPUs (AMD EPYC).", "RPBE single point on a slab in our DFT code, with a search for lower electronic states, 2 runs (108 to 113 atoms): 34 to 60 s each on 16 vCPUs (AMD EPYC).", "searches for saddles and their ends with a learned potential, and not DFT (113 atoms): 17 s on one shared H100.", "rev-vdW-DF2 force constants of an adsorbate by finite differences in our DFT code (113 atoms): 526 s on 16 vCPUs (AMD EPYC)."]}